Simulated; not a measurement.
{"formula": "YFeC2", "space_group": "Amm2", "property": "plasma frequency and Fermi velocity", "method": {"name": "r²SCAN", "program": "The DFT code and BoltzTraP2 26.3.1", "known_error": "In our tests on 28 metals, its plasma frequencies missed the measured ones by 13% in the median and were mostly too high, most of all in the magnets Fe and FeSn, at 1.7 and 2.6 times the measured."}, "notes": ["BoltzTraP2 interpolated the bands from 1197 irreducible k-points. The sums over the Fermi surface are at 300 K, without spin–orbit coupling. The plasma frequency is Drude's, unscreened. All electrons are taken to have one mean free path λ, which isn't calculated. Correlations that make electrons heavier are left out.", "These are the figures of the magnetic order that is given, and can change much with that order.", "The remaining notes are on the crystal's structure and ground state.", "r²SCAN puts the magnetic metals Cr, Fe and Co too low in energy beside many of their compounds, so one that has been made can seem unstable, most of all where that element is among its competing phases.", "r²SCAN can give a metal moments that are too large, or that the real one lacks, and can choose the wrong order."], "caution": "Some of these results are doubtful; see the notes after them.", "structure": {"cell": {"a": 3.745, "b": 4.521, "c": 5.886}, "sites": [["Y", "2a", 0, 0, 0], ["Fe", "2b", 0.5, 0, 0.4066], ["C", "4e", 0.5, 0.1562, 0.7169]], "relaxed_in": "r²SCAN", "starting_structure": "a calculated one from the Open Quantum Materials Database"}, "values": {"plasma_frequency_eV": 0.28, "rms_fermi_velocity_1e5_m_per_s": 1.38, "resistivity_times_mean_free_path_1e-16_ohm_m2": null, "lowest_plasma_frequency_eV": 0.18, "highest_plasma_frequency_eV": 0.32, "resistivity_times_mean_free_path_along_best_axis_1e-16_ohm_m2": 784, "resistivity_times_mean_free_path_along_worst_axis_1e-16_ohm_m2": null}, "ground_state": {"method": "r²SCAN", "program": "dft", "energy_above_hull_meV_per_atom": 28, "magnetic_order": "antiferromagnetic"}, "notes_on_the_results": {"notes": ["The plasma frequency is 0.32 eV along a, 0.31 along b and 0.18 along c, with a root mean square of 0.28. On their own k-mesh, these sums have 0.019 states per eV and atom at the Fermi level.", "The resistivity times λ is 784 × 10⁻¹⁶ Ω m² along b, 822 along a and 2000 along c, with a harmonic mean of 1000. A product of over 999 isn't given as a value, since it is only rough, and the k-mesh's noise can make it far too low.", "A plasma frequency under 0.2 eV may be mostly the k-mesh's noise.", "In this method it has few carriers, whose number rests on a slight overlap of the bands, so these figures are only rough.", "The remaining notes are on the crystal's structure and ground state.", "In its magnetic order, a distortion shifts atoms by up to 0.03 Å, which is averaged out in the structure that is given."]}, "run_times": {"this_property": ["r²SCAN single point with band energies, 8 runs (16 atoms, 1,152 k-points, spin-polarised): from 64 s to 3.1 min (both of those: bands at 320 k-points) on 16 vCPUs, summing to 18 min.", "BoltzTraP2, band interpolation and Boltzmann transport, 4 runs (16 atoms, 8 bands): from 3 s (76 irreducible k-points) to 8 s (1,197 irreducible k-points) on 4 vCPUs, summing to 18 s.", "Together these used 4.7 vCPU-hours."]}}